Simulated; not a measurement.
{"formula": "Ca[B(OH)4]2", "space_group": "P-1", "property": "one free layer's structure and bands, and the energy to peel it off the crystal", "method": {"name": "r²SCAN+rVV10, with HSE06 for the gap that is marked so", "program": "dft", "known_error": "In our tests its exfoliation energies lay within the wide scatter of measurements for three crystals and 35% under the one measurement for a fourth, the gaps of 11 monolayers were on average a fifth narrower than tunnelling spectra give on a substrate (which itself narrows them), and the ionisation energies of three dichalcogenides were within 0.15 eV of the usual values on a substrate, so that with the narrow gaps their affinities came out 0.4 to 0.6 eV too large, while wide-gap BN's ionisation energy was 1.5 eV too small. Those tests were all without HSE06."}, "notes": ["The layers touch through hydrogen atoms and may be held by hydrogen bonds, which hold none of the crystals in our tests.", "Here k is in the reciprocal vectors of the layer's cell.", "The layer's values leave out spin–orbit coupling.", "The shortest contact between the crystal's layers is H–O.", "The layer was relaxed with about 14 Å of vacuum between its images, keeping its symmetry, and wasn't tested for distortions or unstable vibrations. Its cell is converged to about 0.3% by its stress, with any steps made between relaxations in fixed cells.", "The space group and the ground state are the bulk crystal's, as are the sizes of the errors in the later notes, though their warnings about the method hold for the layer too.", "The remaining notes are on the crystal's structure and ground state.", "The gap in r²SCAN+rVV10 is typically 20 to 30% too narrow, by our tests."], "caution": "Some of these results are doubtful; see the notes after them.", "structure": {"free_layer": {"layer_group_in_its_standard_setting": "p-1", "cell": {"a": 5.531, "b": 8.499, "gamma": 87.49}, "columns": ["element", "x", "y", "height_Å"], "atoms": [["Ca", 0.2021, 0.2908, -0.131], ["Ca", 0.7979, 0.7092, 0.131], ["H", 0.6102, 0.9329, -3.126], ["H", 0.1238, 0.4583, -2.753], ["H", 0.0806, 0.1109, -2.432], ["H", 0.5579, 0.6575, -2.365], ["H", 0.5181, 0.275, -2.318], ["H", 0.0468, 0.8036, -2.304], ["H", 0.5405, 0.9451, -0.746], ["H", 0.6986, 0.3481, -0.588], ["H", 0.3014, 0.6519, 0.588], ["H", 0.4595, 0.0549, 0.746], ["H", 0.9532, 0.1964, 2.304], ["H", 0.4819, 0.725, 2.318], ["H", 0.4421, 0.3425, 2.365], ["H", 0.9194, 0.8891, 2.432], ["H", 0.8762, 0.5417, 2.753], ["H", 0.3898, 0.0671, 3.126], ["B", 0.743, 0.0825, -1.797], ["B", 0.2442, 0.6147, -1.433], ["B", 0.7558, 0.3853, 1.433], ["B", 0.257, 0.9175, 1.797], ["O", 0.726, 0.0137, -3.116], ["O", 0.2549, 0.4617, -2.126], ["O", 0.0239, 0.7035, -1.887], ["O", 0.9811, 0.1523, -1.716], ["O", 0.4674, 0.6991, -1.613], ["O", 0.551, 0.2106, -1.539], ["O", 0.7097, 0.97, -0.703], ["O", 0.7859, 0.42, -0.01], ["O", 0.2141, 0.58, 0.01], ["O", 0.2903, 0.03, 0.703], ["O", 0.449, 0.7894, 1.539], ["O", 0.5326, 0.3009, 1.613], ["O", 0.0189, 0.8477, 1.716], ["O", 0.9761, 0.2965, 1.887], ["O", 0.7451, 0.5383, 2.126], ["O", 0.274, 0.9863, 3.116]], "relaxed_in": "r²SCAN+rVV10"}, "bulk_crystal": {"cell": {"a": 5.625, "b": 7.656, "c": 7.851, "alpha": 64.62, "beta": 72.63, "gamma": 71.31}, "sites": [["Ca", "2i", 0.1526, 0.2331, 0.322], ["H", "2i", 0.0693, 0.7305, 0.9599], ["H", "2i", 0.1256, 0.7969, 0.2889], ["H", "2i", 0.1393, 0.3599, 0.7108], ["H", "2i", 0.3317, 0.4645, 0.45], ["H", "2i", 0.3733, 0.7915, 0.5758], ["H", "2i", 0.4111, 0.8466, 0.059], ["H", "2i", 0.4545, 0.3955, 0.0363], ["H", "2i", 0.4467, 0.0465, 0.7936], ["B", "2i", 0.1756, 0.9677, 0.7345], ["B", "2i", 0.4076, 0.4261, 0.7868], ["O", "2i", 0.0137, 0.139, 0.1183], ["O", "2i", 0.0608, 0.1815, 0.6642], ["O", "2i", 0.1947, 0.4788, 0.6891], ["O", "2i", 0.233, 0.9092, 0.5638], ["O", "2i", 0.3085, 0.4504, 0.9733], ["O", "2i", 0.4123, 0.9241, 0.8016], ["O", "2i", 0.4167, 0.4347, 0.3338], ["O", "2i", 0.4473, 0.7778, 0.1892]], "relaxed_in": "r²SCAN+rVV10", "starting_structure": "a calculated one from the Materials Project"}}, "values": {"exfoliation_energy_meV_per_Å2": 53.1, "exfoliation_energy_meV_per_atom": 65, "exfoliation_energy_without_relaxing_the_layer_meV_per_Å2": 69.4, "layer_band_gap_eV": 5.15, "layer_gap_is_direct": null, "layer_least_direct_gap_eV": 5.19, "layer_least_direct_gap_at": "Γ", "layer_band_gap_hse06_eV": 6.17, "layer_ionisation_energy_eV": 6.61, "layer_electron_affinity_eV": 1.45, "layer_magnetic_order": "none", "layer_thickness_between_outermost_nuclei_Å": 6.25, "layer_strain_when_freed_percent": {"least": -3.1, "greatest": 4.0}, "layer_spacing_in_the_crystal_Å": 6.1, "shortest_contact_between_layers_Å": 1.7}, "ground_state": {"method": "r²SCAN+rVV10", "program": "dft", "energy_above_hull_meV_per_atom": 19, "magnetic_order": "none"}, "notes_on_the_results": {"notes": ["The layer changes its shape when it's freed, with atoms moving by up to 1.4 Å.", "The layer's gap comes out indirect, with its valence top at k = (0.5, 0.5) and its conduction bottom at Γ, but by under 0.1 eV, too little for the method to settle.", "In HSE06, by the DFT code, at the same positions and without spin–orbit coupling, the layer's gap is 6.17 eV, direct or nearly so. The crystal's gap in HSE06 is 7.74 eV.", "The lowest empty level lies so near the vacuum's that it may be a diffuse state, which spreads out from the layer's faces. Its depth, and so the gap and the affinity, can depend much on the functional.", "The remaining notes are on the crystal's structure and ground state.", "Another structure of this formula, one from the Materials Project in space group P-1 too but with its atoms arranged differently, lies 15 meV per atom below the crystal."]}, "run_times": {"this_property": ["r²SCAN+rVV10 single point, 15 runs (38 atoms): from 7 s (60 k-points) to 12 s (12 k-points, cell with vacuum) on 16 vCPUs (AMD EPYC), summing to 2.3 min.", "r²SCAN+rVV10 relaxation in a fixed cell, 10 runs (38 atoms): from 13 s (12 k-points, cell with vacuum, 7 steps) to 37 s (60 k-points, 18 steps) on 16 vCPUs (AMD EPYC), summing to 3.9 min.", "r²SCAN+rVV10 single point with band energies, 2 runs (38 atoms, 12 k-points, cell with vacuum): 22 s (bands at 28 k-points) and 32 s (bands at 57 k-points) on 16 vCPUs (AMD EPYC).", "HSE06 single point with band energies (38 atoms, 6 k-points, bands at 2 k-points, cell with vacuum): 23 s on 32 vCPUs (AMD EPYC).", "HSE06 single point with band energies (38 atoms, 24 k-points, bands at 1 k-point): 18 s on 16 vCPUs (AMD EPYC).", "Together these used 2.2 vCPU-hours."]}}